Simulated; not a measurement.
{"formula": "Sn", "space_group": "P6_3/mmc", "property": "Bader charges", "method": {"name": "r²SCAN, with Bader's analysis of the density", "program": "our DFT code", "known_error": "In our tests on over 100 crystals, our DFT code's and VASP's mean charges of an element differed by 0.01 e in the median, and by about 0.3 e at most, in perchlorates, where our DFT code's match a calculation with all the electrons."}, "notes": ["A Bader charge is not an oxidation state: in a salt it's usually smaller, and in an alloy it also counts how the atoms share the space.", "Our own script averages the atoms' charges, and gives any maximum of the density on a bond between two like atoms of a non-metal or metalloid to those atoms.", "Electrons between the atoms, as in an electride, count as an atom's unless the density has a maximum there.", "The values leave out spin–orbit coupling.", "The remaining notes are on the crystal's structure and ground state.", "r²SCAN puts grey tin, the reference for Sn, about 0.1 eV per atom too far below white tin, the metal (against the real difference in Mehl et al., arXiv:2010.07168). So a metal's formation energy can be about 0.1 eV too high for each Sn atom, as our fit to measured intermetallics also finds, with a wide scatter. That changes its energy above the hull only where elemental Sn is a competing phase."], "caution": "The crystal's structure or ground state is in some doubt; see the notes after the results.", "structure": {"cell": {"a": 3.367, "c": 11.06}, "sites": [["Sn", "2a", 0, 0, 0], ["Sn", "2c", "1/3", "2/3", 0.25]], "relaxed_in": "r²SCAN", "starting_structure": "a calculated one from the Open Quantum Materials Database"}, "values": {"mean_charges_e": {"Sn": 0.0}, "mean_basin_volumes_Å3": {"Sn": 27.1}}, "ground_state": {"method": "r²SCAN", "program": "our DFT code", "energy_above_hull_meV_per_atom": 247, "magnetic_order": "none"}, "notes_on_the_results": {"notes": ["The remaining notes are on the crystal's structure and ground state.", "Another structure of this formula, a measured one (COD 9008568) in space group Fd-3m, lies 247 meV per atom below the crystal."]}, "run_times": {"this_property": ["Our DFT code, r²SCAN single point with Bader charges (4 atoms, 2,400 k-points): 28 s on 4 vCPUs (Intel Xeon)."]}}